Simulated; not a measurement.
{"formula": "KCdGeP2", "space_group": "P-1", "property": "spin–orbit splittings at the band edges", "method": {"name": "r²SCAN with spin–orbit coupling", "program": "dft", "known_error": "In our tests on 11 semiconductors with no atom heavier than tellurium, r²SCAN's split-off energies were typically 5% under the measured ones (in Carrier and Wei, arXiv:cond-mat/0403409), while its gaps are usually too narrow, and its spin splittings have had only one test against measurement (Sakano et al., arXiv:1205.3005)."}, "notes": ["The bands, and so the gap, were made self-consistent with spin–orbit coupling, with no atom moved.", "The crystal has an inversion, which with time reversal keeps every level twofold, so no band's spins are split.", "Coordinates of k are in the reciprocal axes of the conventional cell.", "The remaining notes are on the crystal's structure and ground state.", "The gap in r²SCAN+rVV10 is typically 20 to 30% too narrow, by our tests."], "values": {"r²SCAN_gap_without_the_coupling_eV": 1.27, "r²SCAN_gap_with_the_coupling_eV": 1.27, "valence_top_at": "zone-boundary point k = (0, 0.5, 0)", "conduction_bottom_at": "Γ", "valence_spin_splitting_meV": 0, "valence_spin_splitting_coefficient_α_eV_Å": 0, "conduction_spin_splitting_meV": 0, "conduction_spin_splitting_coefficient_α_eV_Å": 0}, "structure": {"cell": {"a": 7.841, "b": 8.247, "c": 8.462, "alpha": 70.23, "beta": 75.37, "gamma": 73.73}, "sites": [["K", "2i", 0.0426, 0.2372, 0.181], ["K", "2i", 0.0545, 0.196, 0.6963], ["Cd", "2i", 0.4678, 0.8215, 0.6665], ["Cd", "2i", 0.4924, 0.9006, 0.1896], ["Ge", "2i", 0.338, 0.55, 0.5272], ["Ge", "2i", 0.4542, 0.5878, 0.1005], ["P", "2i", 0.258, 0.4455, 0.3338], ["P", "2i", 0.258, 0.8607, 0.4642], ["P", "2i", 0.2789, 0.4041, 0.8183], ["P", "2i", 0.3008, 0.8696, 0.9633]], "relaxed_in": "r²SCAN+rVV10", "starting_structure": "a guess, made by putting other elements into another crystal's structure, and relaxing or resizing it with learned potentials"}, "ground_state": {"method": "r²SCAN+rVV10", "program": "dft", "energy_above_hull_meV_per_atom": 0, "magnetic_order": "none"}, "notes_on_the_results": {"notes": ["Without the coupling, neither edge is a threefold level that lies clear of the other bands, so no split-off energy is given."]}, "run_times": {"this_property": ["r²SCAN single point (20 atoms, 3×3×3 k-mesh): 23 s on 4 vCPUs (Intel Xeon).", "r²SCAN single point (20 atoms, 80 k-points): 16 s on 16 vCPUs (Intel Xeon).", "r²SCAN single point with band energies, 2 runs (20 atoms, 3×3×3 k-mesh): 11 s (bands at 51 k-points) and 30 s (bands at 105 k-points) on 16 vCPUs (Intel Xeon).", "r²SCAN+SOC single point with band energies (20 atoms, 3×3×3 k-mesh, with a search for the band edges over many further k-points): 36 s on 16 vCPUs (Intel Xeon).", "Together these used 26 vCPU-minutes."]}}